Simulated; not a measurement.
{"formula": "Rb2Zn(SO4)2·6H2O", "space_group": "P2_1/c", "property": "effective masses", "method": {"name": "r²SCAN without spin–orbit coupling or phonons, as the bare bands' conductivity masses, averaged over each edge's carriers at 300 K", "program": "The DFT code and BoltzTraP2 26.3.1", "known_error": "We have no test on bands as narrow as its holes', whose masses depend strongly on the functional, and whose real carriers often hop as small polarons, while in our tests the electrons' masses of 12 semiconductors were 8% off HSE06's."}, "notes": ["A carrier's mass is the harmonic mean over directions.", "The distance to the next band is the least at one k-point, among the states within 0.1 eV of the edge.", "A density-of-states mass gives the effective density of states at 300 K, and can lie under the conductivity mass where a band isn't parabolic.", "Values are capped at 50 mₑ. A heavier mass is only rough, and the interpolation's noise can make it far too light.", "Coordinates of k are in the reciprocal axes of the conventional cell.", "The remaining notes are on the crystal's structure and ground state.", "The gap in r²SCAN is typically 20 to 30% too narrow, by our tests."], "values": {"electron_mass_mₑ": 0.52, "electron_masses_by_direction_mₑ": {"at 6° from c": 0.5, "at 6° from the normal to the bc plane": 0.52, "along b": 0.53}, "electron_density_of_states_mass_mₑ": 0.52, "effective_density_of_conduction_states_at_300_K_per_cm3": 9.3e+18, "conduction_bottom_at": "Γ", "distance_to_the_next_conduction_band_eV": 0.88, "hole_mass_mₑ": 19, "hole_masses_by_direction_mₑ": {"along c": 8.6, "along b": 30, "normal to the bc plane": "over 50"}, "hole_density_of_states_mass_mₑ": 15, "effective_density_of_valence_states_at_300_K_per_cm3": 1.4e+21, "valence_top_at": "zone-boundary point k = (0.5, 0, 0)", "distance_to_the_next_valence_band_eV": 0.0}, "structure": {"cell": {"a": 6.25, "b": 12.374, "c": 9.124, "beta": 105.74}, "sites": [["Rb", "4e", 0.3481, 0.151, 0.6313], ["Zn", "2a", 0, 0, 0], ["H", "4e", 0.0101, 0.6871, 0.6492], ["H", "4e", 0.0741, 0.5977, 0.7752], ["H", "4e", 0.0887, 0.1269, 0.245], ["H", "4e", 0.3187, 0.0939, 0.2143], ["H", "4e", 0.3211, 0.6428, 0.5266], ["H", "4e", 0.338, 0.559, 0.4028], ["S", "4e", 0.2705, 0.6377, 0.0968], ["O", "4e", 0.0236, 0.1126, 0.8273], ["O", "4e", 0.0571, 0.6752, 0.1221], ["O", "4e", 0.1637, 0.1144, 0.1652], ["O", "4e", 0.2286, 0.5719, 0.9568], ["O", "4e", 0.2987, 0.5658, 0.4994], ["O", "4e", 0.3932, 0.5703, 0.2278], ["O", "4e", 0.4105, 0.7325, 0.0855]], "relaxed_in": "r²SCAN", "starting_structure": "a measured one from the Crystallography Open Database"}, "ground_state": {"method": "r²SCAN", "program": "dft", "energy_above_hull_meV_per_atom": 0, "magnetic_order": "none"}, "notes_on_the_results": {"notes": ["The valence band comes within 0.02 eV of its top at Γ too.", "Holes, whose edge lies at the zone-boundary point k = (0.5, 0, 0): 8.64 mₑ along c, 29.5 along b and 110 normal to the bc plane, with a harmonic mean of 18.9. Their band comes within 0.02 eV of that edge at Γ, where the gap counts as direct. Their density-of-states mass, with all bands and valleys, is 14.9 mₑ. At the edge's own wavevector, the next band lies 0.02 eV lower. Among the states within 0.1 eV of the edge, that vertical distance falls to zero."]}, "run_times": {"this_property": ["r²SCAN single point with band energies, 6 runs (62 atoms, 12 k-points): from 19 s (bands at 32 k-points) to 89 s (bands at 320 k-points) on 16 vCPUs (AMD EPYC), summing to 4.8 min.", "BoltzTraP2, band interpolation and Boltzmann transport (62 atoms, 16 bands, 367 irreducible k-points): 17 s on 4 vCPUs (AMD EPYC).", "Together these used 77 vCPU-minutes."]}}